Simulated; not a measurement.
{"material": "amorphous SiO₂/largely crystalline HfO₂ with an oxide layer of Pr", "family": "dipole layers between amorphous silica and largely crystalline hafnia", "design": {"dopant": "Pr", "codopant": null, "share": 50}, "added_cations_1e14_per_cm2": {"Pr": 7.26}, "method": "Learned potentials made this structure. NEP89 quenched the two films, and PET-MAD relaxed them, and then, with every mass set to 25 u, melted the middle of the stack at 5000 K, held it at 3200 K for 4.5 ps, cooled it to 1400 K in 9 ps and then to 100 K, and relaxed it. r²SCAN in our DFT code at 500 eV (PAW, Γ point, dipole correction) then relaxed it for up to 12 steps, towards 0.12 eV/Å. Atoms tagged 0 stayed where the potentials put them, and those tagged 2 moved as one body. The undoped stacks' and crystalline oxides' values were calculated beforehand in our DFT code, with the same PAW files. A threshold shift is the vacuum step of a blank, which is the same stack with a layer of HfO₂, less this stack's. The learned potential is poor for open 4f shells, so it melted La in place of Pr, and only the DFT relaxation tells the two apart. There Pr is trivalent, with its 4f electrons held in the core, so their levels are left out of the gap.", "check_against_measurements": "This method missed its check: for six elements, differences between mean shifts were 0.32 V off, where 0.25 was allowed and predicting no change gives 0.44. That supports a large change's direction, and not its size. The other quantities are unchecked. No measured shift was compared for Pr.", "limits": "There is no silicon channel, gate metal or fixed charge, and the layer was put at the interface by hand. The potentials have no explicit long-range electrostatics. PET-MAD's energies favour large dipoles more than r²SCAN's do, so it probably exaggerates differences between layers. The slab's free faces can set its gap. The melt's height is fixed by an assumed volume for each oxide, which the added thickness mostly repeats.", "note": "This is one small glass. Its step scatters from glass to glass by 0.6 to 1.2 V, depending on the layer, so only the mean of many is a prediction. A state's shares are as our DFT code divides it among the atoms, and another division would give other shares.", "caution": "Some of these results are doubtful; see the notes after them.", "zero_of_the_shifts": "The blank only adds HfO₂ to HfO₂, which should shift nothing, yet its vacuum step lies 0.26 ± 0.05 V from that of the stack with no layer, for an unknown cause. So the zero of these shifts is unsure by about that much, and those from the blank were mostly more negative than the measured ones.", "threshold_shift_of_all_cells_V": {"mean": -0.682, "standard_error": 0.071, "cells": 128, "mean_from_the_stack_with_no_layer": -0.417}, "r2SCAN": {"vacuum_step_hafnia_less_silica_eV": 0.255, "slab_gap_eV": 3.78, "highest_filled_state_shares": {"Si": 0.0, "O": 0.96, "Hf": 0.03, "Pr": 0.01}, "lowest_empty_state_shares": {"Si": 0.22, "O": 0.71, "Hf": 0.02, "Pr": 0.05}, "threshold_shift_V": -1.66, "largest_force_left_eV_per_angstrom": 0.546, "dopants": {"Pr": {"effective_coordination_number": 5.45, "oxygen_bond_angstrom": 2.423, "share_of_its_oxygens_on_Si": 0.29, "share_of_its_oxygens_on_Hf": 0.68}}, "Si_O_Si_bridges": 45, "oxygens_on_one_Si": 6, "O_O_bonds": 0}, "structure_from_the_learned_potentials": {"cell_angstrom": [10.5, 10.5, 29.0], "elements": "Si O Si O O Si Si O Si O O O O Si O Si O O O O Si O Si O O Si Si Si O O O O Si O O Si O O O Si O O O Si O Si O O O O O O O Si Si O O O O O O O Si Si Si O Si O O Si O O O Hf O O O Hf Hf O Hf O O O O O O O O O O Hf O O O Hf O O O Hf O O O O O Hf O O O Hf O Hf O Hf Hf O Hf O O O O O Hf Hf O Hf Hf O O O Hf O Hf Hf O O Hf O O O Hf O Hf Hf Pr Pr O O O O O O O Pr O O O Pr O Pr Pr Pr Pr O", "tags": "00001100011011111111101000011110101011010100110101001100111000000000110012211121221212212221111111212211222122122122121112221111221221122122211111111111111111111111", "positions_angstrom": [[4.75, 7.036, 8.429], [2.42, 5.132, 5.683], [0.911, 1.338, 5.948], [9.968, 1.146, 5.179], [5.246, 0.883, 11.565], [7.373, 5.692, 9.105], [4.015, 5.354, 6.06], [6.361, 6.863, 8.639], [9.177, 10.267, 5.612], [9.974, 7.623, 9.158], [1.96, 0.744, 14.765], [8.077, 5.046, 7.781], [2.801, 1.885, 11.008], [3.913, 0.784, 10.617], [3.508, 3.622, 12.885], [9.477, 7.322, 10.639], [2.751, 4.396, 10.276], [8.161, 6.466, 10.32], [4.427, 0.857, 9.089], [1.774, 8.702, 9.69], [1.684, 4.785, 9.114], [4.184, 5.686, 7.669], [2.981, 8.263, 10.725], [8.884, 2.545, 7.893], [4.571, 6.675, 5.272], [6.017, 2.934, 6.035], [1.333, 4.062, 6.276], [6.756, 1.33, 11.216], [2.788, 7.627, 12.166], [6.743, 5.28, 12.587], [3.518, 9.784, 11.069], [9.097, 10.41, 7.252], [10.394, 4.684, 11.309], [2.568, 8.235, 5.292], [6.896, 2.733, 11.967], [8.727, 3.839, 6.92], [7.853, 0.255, 11.694], [6.936, 1.332, 9.601], [7.56, 3.459, 5.831], [7.342, 4.23, 11.562], [10.188, 4.301, 6.283], [7.082, 7.838, 13.46], [1.618, 2.688, 5.442], [0.97, 7.788, 8.644], [1.73, 6.348, 8.735], [9.404, 10.465, 11.169], [4.386, 8.223, 7.368], [8.965, 4.1, 11.732], [6.209, 0.022, 7.287], [9.692, 0.605, 9.692], [0.701, 8.116, 7.11], [10.209, 9.089, 5.091], [0.186, 4.494, 9.727], [2.612, 3.43, 11.606], [6.171, 10.5, 5.657], [0.667, 1.459, 7.547], [6.815, 4.461, 10.029], [1.01, 3.762, 12.077], [4.118, 7.445, 9.861], [5.818, 1.536, 5.196], [7.659, 10.104, 5.082], [1.819, 3.884, 7.798], [4.148, 8.184, 5.746], [5.887, 1.155, 8.397], [1.2, 8.951, 5.806], [4.926, 4.071, 5.643], [9.696, 1.158, 8.138], [5.078, 9.391, 5.156], [10.396, 6.322, 11.578], [6.512, 6.334, 13.8], [1.77, 10.483, 5.817], [5.759, 2.565, 7.606], [0.317, 7.457, 14.912], [4.26, 2.55, 23.494], [0.26, 9.554, 21.906], [3.781, 5.397, 19.286], [6.822, 0.748, 20.194], [5.711, 9.549, 19.645], [6.926, 7.8, 22.391], [5.551, 3.699, 16.02], [4.263, 6.049, 23.493], [3.117, 0.801, 23.916], [1.586, 10.46, 17.979], [5.559, 7.798, 23.864], [9.912, 8.374, 18.594], [0.262, 6.052, 21.906], [5.511, 9.553, 21.907], [3.648, 6.097, 16.712], [0.307, 4.3, 23.86], [8.036, 2.55, 22.102], [8.039, 6.05, 22.1], [4.321, 4.309, 17.517], [6.26, 5.56, 17.901], [9.181, 5.492, 17.26], [8.816, 3.505, 19.71], [5.592, 6.141, 19.782], [9.606, 0.501, 19.476], [3.796, 0.685, 16.836], [8.367, 4.3, 23.914], [2.647, 6.967, 18.48], [5.508, 2.551, 21.907], [3.118, 7.801, 23.915], [0.252, 2.438, 17.826], [1.702, 7.875, 20.101], [0.257, 2.549, 21.903], [9.512, 2.549, 23.49], [3.116, 4.301, 23.918], [1.005, 5.807, 17.91], [5.558, 4.299, 23.863], [9.515, 9.549, 23.494], [4.074, 0.059, 19.545], [9.511, 6.049, 23.491], [0.31, 0.801, 23.863], [10.462, 2.407, 19.797], [1.675, 4.3, 22.39], [2.788, 9.551, 22.104], [2.449, 9.918, 16.166], [5.511, 6.05, 21.906], [4.583, 7.832, 18.751], [1.612, 1.019, 20.236], [4.824, 2.73, 18.832], [8.369, 0.802, 23.918], [4.262, 9.55, 23.492], [6.925, 0.8, 22.392], [7.202, 5.808, 15.167], [0.62, 9.666, 19.6], [0.481, 4.108, 16.817], [6.518, 9.551, 17.822], [2.786, 2.551, 22.105], [2.789, 6.049, 22.104], [6.754, 2.634, 19.505], [5.558, 0.802, 23.865], [1.675, 0.8, 22.388], [7.598, 4.265, 16.493], [4.952, 6.623, 14.097], [8.037, 9.551, 22.11], [1.677, 7.8, 22.389], [7.421, 2.519, 17.647], [8.368, 7.798, 23.917], [0.309, 7.802, 23.862], [6.924, 4.3, 22.389], [2.687, 3.233, 17.304], [10.176, 7.339, 16.856], [3.082, 1.414, 18.584], [0.099, 2.002, 14.159], [8.527, 0.179, 17.366], [8.555, 8.369, 16.215], [5.336, 0.395, 14.299], [1.715, 8.1, 17.036], [9.369, 8.786, 11.326], [1.376, 4.303, 15.094], [9.248, 3.453, 15.661], [3.713, 8.643, 15.252], [9.215, 8.904, 14.045], [10.333, 0.441, 12.356], [0.972, 4.185, 20.202], [6.732, 7.766, 20.274], [5.786, 7.652, 16.578], [9.435, 0.353, 15.221], [2.539, 6.377, 14.545], [9.76, 5.663, 19.811], [4.165, 2.143, 14.798], [4.888, 9.084, 13.255], [6.605, 4.482, 20.328]]}, "structure_after_r2SCAN": {"cell_angstrom": [10.5, 10.5, 29.0], "elements": "Si O Si O O Si Si O Si O O O O Si O Si O O O O Si O Si O O Si Si Si O O O O Si O O Si O O O Si O O O Si O Si O O O O O O O Si Si O O O O O O O Si Si Si O Si O O Si O O O Hf O O O Hf Hf O Hf O O O O O O O O O O Hf O O O Hf O O O Hf O O O O O Hf O O O Hf O Hf O Hf Hf O Hf O O O O O Hf Hf O Hf Hf O O O Hf O Hf Hf O O Hf O O O Hf O Hf Hf Pr Pr O O O O O O O Pr O O O Pr O Pr Pr Pr Pr O", "tags": "00001100011011111111101000011110101011010100110101001100111000000000110012211121221212212221111111212211222122122122121112221111221221122122211111111111111111111111", "positions_angstrom": [[4.75, 7.036, 8.429], [2.42, 5.132, 5.683], [0.911, 1.338, 5.948], [9.968, 1.146, 5.179], [5.172, 1.018, 11.528], [7.392, 5.704, 9.114], [4.015, 5.354, 6.06], [6.361, 6.863, 8.639], [9.177, 10.267, 5.612], [9.982, 7.644, 9.169], [2.182, 1.051, 14.487], [8.077, 5.046, 7.781], [2.693, 1.865, 10.863], [3.864, 0.808, 10.554], [3.612, 3.444, 12.778], [9.489, 7.353, 10.662], [2.774, 4.41, 10.26], [8.172, 6.502, 10.314], [4.416, 0.834, 9.037], [1.809, 8.721, 9.643], [1.689, 4.787, 9.117], [4.184, 5.686, 7.669], [2.992, 8.285, 10.705], [8.884, 2.545, 7.893], [4.571, 6.675, 5.272], [6.017, 2.934, 6.035], [1.333, 4.062, 6.276], [6.725, 1.356, 11.222], [2.76, 7.659, 12.13], [6.706, 5.302, 12.52], [3.576, 9.789, 11.031], [9.097, 10.41, 7.252], [10.427, 4.71, 11.316], [2.568, 8.235, 5.292], [6.969, 2.735, 11.988], [8.727, 3.839, 6.92], [7.773, 0.19, 11.61], [6.916, 1.366, 9.603], [7.56, 3.459, 5.831], [7.372, 4.243, 11.557], [10.188, 4.301, 6.283], [7.215, 7.918, 13.092], [1.618, 2.688, 5.442], [0.97, 7.788, 8.644], [1.727, 6.348, 8.712], [9.364, 10.503, 11.146], [4.386, 8.223, 7.368], [8.995, 4.144, 11.751], [6.209, 0.022, 7.287], [9.688, 0.626, 9.678], [0.701, 8.116, 7.11], [10.209, 9.089, 5.091], [0.195, 4.497, 9.728], [2.634, 3.391, 11.556], [6.171, 10.5, 5.657], [0.667, 1.459, 7.547], [6.871, 4.446, 10.014], [1.049, 3.766, 12.058], [4.121, 7.445, 9.852], [5.818, 1.536, 5.196], [7.659, 10.104, 5.082], [1.819, 3.884, 7.798], [4.148, 8.184, 5.746], [5.887, 1.155, 8.397], [1.2, 8.951, 5.806], [4.926, 4.071, 5.643], [9.696, 1.158, 8.138], [5.078, 9.391, 5.156], [10.434, 6.345, 11.554], [6.628, 6.484, 13.637], [1.77, 10.483, 5.817], [5.759, 2.565, 7.606], [0.282, 7.942, 14.668], [4.386, 2.888, 23.253], [0.386, 9.892, 21.665], [3.919, 5.691, 19.002], [6.93, 1.057, 19.946], [5.704, 9.884, 19.446], [7.052, 8.138, 22.15], [5.807, 3.965, 15.741], [4.389, 6.387, 23.252], [3.243, 1.139, 23.675], [1.736, 10.69, 17.723], [5.685, 8.136, 23.623], [10.023, 8.839, 18.241], [0.388, 6.39, 21.665], [5.636, 9.891, 21.667], [3.825, 6.442, 16.514], [0.433, 4.638, 23.62], [8.162, 2.888, 21.862], [8.164, 6.388, 21.86], [4.55, 4.637, 17.184], [6.44, 5.85, 17.663], [9.313, 5.826, 17.011], [9.025, 3.863, 19.277], [5.72, 6.445, 19.564], [9.771, 0.902, 19.21], [3.928, 0.894, 16.568], [8.492, 4.638, 23.673], [2.781, 7.255, 18.256], [5.634, 2.889, 21.666], [3.244, 8.139, 23.674], [1.052, 2.859, 17.795], [1.787, 8.206, 19.83], [0.383, 2.887, 21.662], [9.638, 2.887, 23.25], [3.242, 4.639, 23.678], [1.07, 6.156, 17.761], [5.684, 4.637, 23.622], [9.641, 9.887, 23.253], [4.167, 0.513, 19.229], [9.637, 6.387, 23.25], [0.436, 1.139, 23.622], [10.643, 2.766, 19.609], [1.801, 4.638, 22.149], [2.914, 9.889, 21.863], [2.527, 10.194, 15.9], [5.637, 6.388, 21.665], [4.655, 8.157, 18.59], [1.74, 1.326, 20.002], [4.918, 3.092, 18.576], [8.495, 1.14, 23.677], [4.388, 9.888, 23.252], [7.051, 1.138, 22.152], [7.433, 6.008, 14.947], [0.754, 10.034, 19.379], [0.573, 4.485, 16.624], [6.524, 9.854, 17.64], [2.912, 2.889, 21.864], [2.915, 6.387, 21.863], [6.81, 2.935, 19.276], [5.684, 1.14, 23.624], [1.801, 1.138, 22.148], [7.769, 4.522, 16.338], [5.117, 6.903, 14.017], [8.163, 9.889, 21.869], [1.803, 8.138, 22.149], [7.501, 2.732, 17.442], [8.494, 8.136, 23.676], [0.435, 8.14, 23.621], [7.05, 4.638, 22.149], [3.141, 3.442, 16.621], [10.227, 7.675, 16.608], [3.105, 1.808, 18.198], [0.228, 2.158, 14.102], [8.532, 0.354, 17.29], [8.441, 8.543, 16.055], [5.948, 0.408, 14.184], [1.867, 8.29, 16.656], [9.434, 8.838, 11.316], [1.38, 4.946, 14.953], [9.465, 3.616, 15.639], [3.848, 8.988, 14.98], [9.076, 9.246, 13.936], [10.197, 0.59, 12.351], [1.142, 4.556, 20.04], [6.842, 8.073, 20.032], [5.946, 7.955, 16.402], [9.632, 0.57, 15.243], [2.574, 6.903, 14.5], [9.906, 5.991, 19.59], [4.566, 2.224, 14.666], [5.134, 9.223, 13.074], [6.789, 4.804, 20.084]]}, "notes_on_the_results": {"known_limit": "Where our DFT code holds a lanthanide's 4f shell in the core, it uses pslibrary's PAW files with an added f projector. That projector was set by agreement with VASP, so a repeat in VASP isn't wholly independent. "}, "run_times": ["melt and quench of 2 cells with the learned potential PET-MAD, 64 runs (164 atoms): 1,977 to 4,476 s each on 4 vCPUs (AMD EPYC, Intel Xeon).", "r²SCAN relaxation in our DFT code, 128 runs (164 atoms): 141 to 1,120 s each on 16 vCPUs (AMD EPYC, Intel Xeon).", "HSE06 single point in our DFT code, 4 runs (164 atoms): 504 to 854 s each on 16 vCPUs (AMD EPYC, Intel Xeon)."]}